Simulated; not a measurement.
{"formula": "Li2NiGe3O8", "space_group": "P4_332", "property": "effective masses", "method": {"name": "r²SCAN+U without spin–orbit coupling or phonons, as the bare bands' conductivity masses, averaged over each edge's carriers at 300 K", "program": "The DFT code and BoltzTraP2 26.3.1"}, "notes": ["The distance to the next band is the least at one k-point, among the states within 0.1 eV of the edge.", "A density-of-states mass is that of one band with both spins which would hold as many carriers.", "The moments are held in their order, which a real crystal may have lost at 300 K. Another order, even of nearly the same energy, can halve or double a heavy mass.", "These masses can depend strongly on the U, and with the same U two codes differed by a quarter in one of our tests. Real carriers in such a crystal may hop as small polarons, which are left out.", "The remaining notes are on the crystal's structure and ground state.", "In our tests on oxides of divalent Mn or Ni, the gap in r²SCAN with a U was mostly too narrow, by up to 1.8 eV.", "r²SCAN+U can choose the wrong magnetic order, or give one to a crystal that really has none."], "caution": "Some of these results are doubtful; see the notes after them.", "structure": {"cell": {"a": 8.189}, "sites": [["Li", "8c", 0.5034, 0.5034, 0.5034], ["Ni", "4a", 0.125, 0.125, 0.125], ["Ge", "12d", 0.125, 0.6222, 0.6278], ["O", "8c", 0.3659, 0.3659, 0.3659], ["O", "24e", 0.1, 0.8731, 0.1063]], "relaxed_in": "r²SCAN+U (U = 2.4 eV on Ni)", "starting_structure": "a measured one from the Crystallography Open Database"}, "values": {"electron_mass_mₑ": 0.41, "electron_density_of_states_mass_mₑ": 0.26, "effective_density_of_conduction_states_at_300_K_per_cm3": 3.4e+18, "conduction_bottom_at": "Γ", "distance_to_the_next_conduction_band_of_its_spin_eV": 0.63, "distance_to_the_conduction_bottom_of_the_other_spin_eV": 0.07, "hole_mass_mₑ": 35, "hole_density_of_states_mass_mₑ": 20, "effective_density_of_valence_states_at_300_K_per_cm3": 2.3e+21, "valence_top_at": "M", "distance_to_the_next_valence_band_of_its_spin_eV": 0.0, "distance_to_the_valence_top_of_the_other_spin_eV": 0.76}, "ground_state": {"method": "r²SCAN+U", "program": "dft", "energy_above_hull_meV_per_atom": 0, "magnetic_order": "ferromagnetic", "kind_of_order_is_decided_in_this_method": false}, "notes_on_the_results": {"notes": ["Two bands of one spin meet at the valence top, to within 5 meV.", "The remaining notes are on the crystal's structure and ground state.", "The magnetic order is undecided, since the lowest states are too close to rank with confidence.", "The gap depends on the order: in r²SCAN+U and on the same k-points, another state, with opposed spins and no net moment, has a gap that is 0.05 eV wider."], "on_the_method": {"known_error": "We have no test on magnets or on bands as narrow as its holes', whose masses depend strongly on the functional and the U, and whose real carriers often hop as small polarons."}}, "run_times": {"this_property": ["r²SCAN+U single point with band energies, 8 runs (56 atoms, 5×5×5 k-mesh, spin-polarised): from 26 s (bands at 1 k-point) to 5.3 min (bands at 160 k-points) on 16 vCPUs (AMD EPYC), summing to 25 min.", "BoltzTraP2, band interpolation and Boltzmann transport (56 atoms, 10 bands, 67 irreducible k-points): 3 s on 4 vCPUs (AMD EPYC).", "Together these used 6.6 vCPU-hours."]}}